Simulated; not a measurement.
{"material": "amorphous Zn₄₁In₂₉Si₂₃Sn₇ oxide", "family": "amorphous oxide semiconductors", "design": {"base": "Zn", "second": "Si", "second_percent": 23, "third": "In", "third_percent": 29, "fourth": "Sn", "fourth_percent": 7}, "nominal_atomic_percent": {"In": 11.86, "O": 59.1, "Si": 9.41, "Sn": 2.86, "Zn": 16.77}, "method": "One cell of this glass, which learned potentials quenched from the melt and DFT then relaxed. One cell's values scatter about the glass's. Springs kept the hot anions from pairing. So fast a quench leaves more disorder than a real glass has, and the composition may really crystallise or unmix. VASP then calculated the cells in r²SCAN+rVV10 at one k-point, without spin. A cell counts as relaxed if no force is over 0.15 eV/Å. A learned potential proposes how the ions follow a strain or a field, and directions in which it slides are pinned. That can leave one cell's modulus a fifth too high. The moduli are Voigt's averages, an upper bound. Neighbours are counted within 1.32 times the cation's usual distance to its three nearest anions, and their means are over the cations. The mean bond length averages each kind of bond's median. The formation energy is from the elements' crystals and molecules, whose runs had their own cutoff and k-meshes, with no correction. The electrons' responses are plain r²SCAN's. The spectrum is of independent electrons on a finer mesh, with the empty bands raised by HSE06's shift. Tauc's line is fitted where α is 30,000 to 200,000 per cm, and no gap is given where it ends well below the cells' lowest transitions. The index is at 633 nm, from ε∞ in a finite field, with that spectrum's dispersion.", "check_against_measurements": {"summary": "Against measurements on dense films and bulk glasses of oxides and oxynitrides, this method's mean error, and its root-mean-square error in a change, were: density 1% low and 5% (45 cases); Young's modulus 18% low and 21% (29 cases); index 1% high and 3% (34 cases); dielectric constant κ 3% low and 37% (76 cases); Tauc gap 13% low and 23% (31 cases, and 1 with no value). Over amorphous materials of all sorts, they were 1% high and 2% for 50 bond lengths, and 1% high and 13% for 53 coordination numbers. No formation energy or thermal conductivity was compared.", "properties": {"density": {"bar": "met", "least_change_taken_as_resolved": "12%"}, "Young's modulus": {"bar": "missed, with an error in a change of 21% (23% among films), against a bar of 11% and 64% for predicting no change", "least_change_taken_as_resolved": "26%"}, "refractive index": {"bar": "missed, with an error in a change of 4.1% among films, against a bar of 3.5% and 19% for predicting no change", "least_change_taken_as_resolved": "7%"}, "dielectric constant κ": {"bar": "missed, with an error in a change of 37% (45% among films), against a bar of 15% and 90% for predicting no change", "least_change_taken_as_resolved": "57%"}, "mean bond length": {"bar": "missed, with an error in a change of 2.7% among films, against a bar of 2% and 22% for predicting no change", "least_change_taken_as_resolved": "4%"}, "mean coordination number": {"bar": "missed, with an error in a change of 13% (15% among films), against a bar of 10% and 69% for predicting no change", "least_change_taken_as_resolved": "17%"}}}, "atoms_in_the_cell": {"In": 12, "O": 59, "Si": 9, "Sn": 3, "Zn": 17}, "density_g_per_cm3": 5.179, "youngs_modulus_gpa": 90.97, "mean_coordination": 4.707, "mean_bond_length_angstrom": 1.985, "formation_energy_ev_per_atom": -1.99, "bulk_modulus_gpa": 72.692, "shear_modulus_gpa": 35.221, "failures": [], "structure_from_the_learned_potential": {"cubic_cell_side_angstrom": 10.941, "positions_angstrom": {"In": [[10.694, 1.03, 1.147], [0.927, 4.43, 0.972], [9.38, 8.384, 7.765], [1.263, 2.037, 4.509], [3.92, 9.607, 4.994], [4.909, 10.214, 0.871], [0.804, 10.792, 7.452], [5.397, 4.098, 5.901], [7.543, 1.056, 1.339], [10.875, 5.029, 4.524], [3.5, 2.679, 0.573], [8.731, 5.377, 1.306]], "O": [[6.659, 5.82, 2.527], [8.2, 9.219, 3.713], [5.612, 0.758, 2.293], [2.63, 8.708, 3.622], [4.339, 5.174, 4.194], [5.349, 8.058, 5.128], [10.434, 5.444, 10.826], [6.11, 2.955, 4.192], [10.14, 7.643, 9.529], [1.525, 7.831, 0.712], [10.272, 3.114, 4.825], [5.337, 3.85, 0.694], [3.046, 0.491, 4.2], [6.535, 3.389, 9.396], [8.585, 9.957, 1.204], [8.857, 7.494, 1.852], [2.867, 8.466, 6.405], [0.754, 2.536, 0.118], [9.081, 6.279, 4.708], [4.539, 7.709, 0.106], [4.724, 7.983, 8.406], [7.193, 5.656, 10.82], [0.089, 9.017, 6.735], [9.092, 1.26, 10.751], [0.25, 0.626, 5.582], [10.921, 9.443, 3.754], [1.967, 9.497, 9.503], [7.888, 8.073, 6.357], [2.426, 5.33, 2.281], [9.181, 1.031, 2.877], [7.076, 3.103, 6.842], [5.605, 10.929, 5.151], [3.113, 2.656, 8.311], [0.726, 6.848, 4.073], [4.016, 2.357, 5.85], [1.067, 1.176, 2.663], [9.12, 3.645, 8.774], [0.295, 10.095, 0.448], [5.263, 1.078, 7.74], [2.848, 10.027, 1.161], [7.95, 3.221, 1.816], [4.963, 5.519, 9.553], [3.957, 5.217, 7.037], [1.94, 4.005, 4.527], [6.321, 8.705, 1.881], [3.596, 2.99, 2.753], [8.966, 9.988, 9.098], [2.668, 6.615, 9.249], [2.658, 4.32, 10.61], [6.72, 5.756, 5.781], [10.331, 4.58, 2.463], [8.278, 10.876, 5.876], [10.602, 1.075, 8.652], [7.907, 1.372, 8.444], [0.788, 4.533, 8.358], [6.55, 0.009, 10.743], [9.071, 6.15, 7.342], [4.044, 0.986, 10.653], [2.848, 0.238, 7.238]], "Si": [[3.115, 4.428, 3.46], [4.241, 7.02, 9.623], [6.044, 4.6, 10.386], [1.739, 9.381, 0.165], [8.155, 6.468, 6.044], [7.736, 3.022, 8.315], [7.922, 8.841, 2.14], [3.785, 1.595, 7.298], [9.125, 0.631, 9.251]], "Sn": [[2.759, 4.621, 8.574], [4.776, 1.492, 3.967], [9.641, 10.771, 4.472]], "Zn": [[0.103, 2.927, 9.226], [5.942, 6.924, 1.131], [5.859, 6.563, 4.073], [6.841, 1.083, 6.461], [9.155, 2.98, 3.305], [2.023, 7.255, 2.54], [6.219, 3.917, 2.504], [3.249, 9.264, 8.141], [1.224, 8.368, 5.228], [6.937, 9.378, 5.256], [9.914, 5.439, 8.898], [0.877, 6.891, 10.081], [9.64, 9.029, 10.792], [5.629, 1.128, 9.568], [4.352, 7.081, 6.606], [9.922, 7.721, 3.574], [1.829, 10.35, 2.921]]}}, "structure_relaxed_by_dft": {"cubic_cell_side_angstrom": 10.903, "positions_angstrom": {"In": [[10.657, 1.036, 1.175], [0.913, 4.43, 0.989], [9.315, 8.352, 7.745], [1.258, 2.032, 4.558], [3.914, 9.571, 4.964], [4.886, 10.169, 0.845], [0.813, 10.692, 7.494], [5.374, 4.074, 5.87], [7.507, 1.054, 1.348], [10.815, 5.012, 4.539], [3.392, 2.647, 0.517], [8.681, 5.351, 1.31]], "O": [[6.643, 5.792, 2.496], [8.194, 9.165, 3.72], [5.581, 0.728, 2.283], [2.652, 8.663, 3.594], [4.332, 5.153, 4.16], [5.331, 8.029, 5.091], [10.382, 5.394, 10.783], [6.088, 2.935, 4.166], [10.085, 7.591, 9.493], [1.508, 7.805, 0.688], [10.218, 3.098, 4.849], [5.276, 3.82, 0.663], [3.028, 0.48, 4.205], [6.505, 3.373, 9.344], [8.56, 9.942, 1.219], [8.839, 7.473, 1.82], [2.864, 8.462, 6.397], [0.835, 2.508, 0.149], [9.02, 6.26, 4.662], [4.517, 7.716, 0.095], [4.751, 7.984, 8.368], [7.156, 5.637, 10.763], [0.069, 8.956, 6.711], [9.072, 1.289, 10.734], [0.262, 0.612, 5.628], [0.01, 9.421, 3.744], [1.945, 9.491, 9.442], [7.828, 8.032, 6.355], [2.42, 5.318, 2.259], [9.129, 1.03, 2.905], [7.065, 3.093, 6.798], [5.598, 10.895, 5.119], [3.193, 2.671, 8.338], [0.727, 6.815, 4.072], [3.985, 2.353, 5.837], [1.047, 1.191, 2.699], [9.104, 3.622, 8.749], [0.28, 10.074, 0.44], [5.271, 1.048, 7.702], [2.825, 10.001, 1.157], [7.905, 3.212, 1.796], [4.931, 5.51, 9.5], [3.934, 5.207, 6.983], [1.922, 4.0, 4.508], [6.297, 8.673, 1.887], [3.578, 2.972, 2.725], [8.956, 9.955, 9.085], [2.657, 6.631, 9.175], [2.63, 4.359, 10.559], [6.67, 5.733, 5.758], [10.288, 4.568, 2.475], [8.269, 10.812, 5.89], [10.587, 1.078, 8.643], [7.887, 1.363, 8.421], [0.795, 4.495, 8.268], [6.54, 0.001, 10.701], [9.042, 6.099, 7.292], [4.026, 0.967, 10.59], [2.842, 0.249, 7.249]], "Si": [[3.098, 4.408, 3.436], [4.227, 7.021, 9.572], [6.003, 4.578, 10.334], [1.72, 9.361, 0.152], [8.11, 6.435, 6.013], [7.719, 3.008, 8.274], [7.898, 8.813, 2.145], [3.793, 1.591, 7.291], [9.109, 0.639, 9.238]], "Sn": [[2.759, 4.626, 8.53], [4.746, 1.483, 3.939], [9.635, 10.74, 4.485]], "Zn": [[0.126, 2.921, 9.218], [5.921, 6.906, 1.106], [5.835, 6.541, 4.031], [6.836, 1.072, 6.426], [9.099, 2.978, 3.312], [2.03, 7.232, 2.519], [6.149, 3.892, 2.47], [3.304, 9.291, 8.118], [1.231, 8.317, 5.229], [6.914, 9.346, 5.24], [9.878, 5.417, 8.856], [0.875, 6.858, 10.02], [9.6, 8.973, 10.776], [5.634, 1.158, 9.54], [4.357, 7.063, 6.574], [9.903, 7.7, 3.556], [1.807, 10.31, 2.921]]}}, "run_times": ["melt and quench on the learned potential PET-MAD-S 1.6 (with VASP's single points, to correct its pressure), 6 runs (100 to 103 atoms): 2,992 to 4,128 s each on 16 vCPUs (AMD EPYC).", "r²SCAN+rVV10 relaxation in VASP, 6 runs (100 to 103 atoms): 829 to 5,395 s each on 16 vCPUs (AMD EPYC, Intel Xeon).", "r²SCAN response to a field in VASP, 4 runs (100 to 103 atoms): 1,823 to 3,717 s each on 16 vCPUs (AMD EPYC).", "r²SCAN+rVV10 force constants in VASP, 4 runs (100 to 103 atoms): 1,867 to 2,179 s each on 16 vCPUs (AMD EPYC).", "r²SCAN+rVV10 elastic constants in VASP, 6 runs (100 to 103 atoms): 2,025 to 4,101 s each on 16 vCPUs (AMD EPYC, Intel Xeon).", "HSE06 levels in VASP, 4 runs (100 to 103 atoms): 251 to 305 s each on 16 vCPUs (AMD EPYC).", "r²SCAN optical spectrum in VASP, 4 runs (100 to 103 atoms): 1,331 to 2,609 s each on 16 vCPUs (AMD EPYC, Intel Xeon)."]}